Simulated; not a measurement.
{"formula": "La2Ag3In4Al", "space_group": "P-4m2", "property": "Bader charges", "method": {"name": "r²SCAN, with Bader's analysis of the density", "program": "our DFT code", "known_error": "In our tests on over 100 crystals, our DFT code's and VASP's mean charges of an element differed by 0.01 e in the median, and by about 0.3 e at most, in perchlorates, where our DFT code's match a calculation with all the electrons."}, "notes": ["Sites are numbered by element in the order of the structure's list, and are given only where an element's atoms differ by 0.05 e or more.", "A Bader charge is not an oxidation state: in a salt it's usually smaller, and in an alloy it also counts how the atoms share the space.", "Our own script averages the atoms' charges, and gives any maximum of the density on a bond between two like atoms of a non-metal or metalloid to those atoms.", "Electrons between the atoms, as in an electride, count as an atom's unless the density has a maximum there."], "structure": {"cell": {"a": 4.545, "c": 11.754}, "sites": [["La", "2g", 0, 0.5, 0.2458], ["Ag", "1a", 0, 0, 0], ["Ag", "2g", 0, 0.5, 0.6386], ["In", "1c", 0.5, 0.5, 0.5], ["In", "1d", 0, 0, 0.5], ["In", "2g", 0, 0.5, 0.865], ["Al", "1b", 0.5, 0.5, 0]], "relaxed_in": "r²SCAN", "starting_structure": "a calculated one from the Alexandria database"}, "values": {"mean_charges_e": {"La": 1.53, "Ag": -0.76, "In": -0.32, "Al": 0.5}, "charges_of_unlike_sites_e": {"Ag1": -0.63, "Ag2": -0.83, "In1": -0.01, "In2": 0.0, "In3": -0.63}, "mean_basin_volumes_Å3": {"La": 25.2, "Ag": 24.3, "In": 25.4, "Al": 17.7}}, "ground_state": {"method": "r²SCAN", "program": "our DFT code", "energy_above_hull_meV_per_atom": 27, "magnetic_order": "none"}, "run_times": {"this_property": ["Our DFT code, r²SCAN single point with Bader charges (10 atoms, 384 k-points): 42 s on 4 vCPUs (Intel Xeon)."]}}